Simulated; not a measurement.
{"formula": "LuCo3B2", "space_group": "P6/mmm", "property": "sound speeds, the Debye temperature, and rough estimates of the thermal conductivity", "method": {"name": "Christoffel's equation for sound, starting from the crystal as relaxed in r²SCAN", "program": "VASP 6.6.1", "run_in": "r²SCAN", "by_quantity": ["Debye temperature, longitudinal speed of sound, transverse speed of sound: r²SCAN, from the elastic constants"], "in_general": "The elastic constants, from strained cells in the ground state's own method, give the speeds and the Debye temperature. Cahill's model gives the conductivity of a glass, and Slack's formula a rough one for the crystal, with no scattering calculated and the anharmonicity guessed from Poisson's ratio. In our test on 51 measured crystals, with r²SCAN's elastic constants, Slack's was typically off by a factor of 2.6, either way. The ground state's own program gives the stresses. Our own scripts fit the elastic constants to them, and apply the published formulas."}, "values": {"longitudinal_sound_speed_of_a_polycrystal_in_km/s": 6.46, "shear_sound_speed_of_a_polycrystal_in_km/s": 3.82, "Debye_mean_of_the_sound_speeds_in_km/s": 4.23, "highest_sound_speed_in_any_direction_in_km/s": 6.56, "lowest_sound_speed_in_any_direction_in_km/s": 3.5, "acoustic_impedance_of_a_polycrystal_in_MRayl": 63.7, "Debye_temperature_from_the_elastic_constants_in_K": 576, "least_lattice_thermal_conductivity_at_300_K_by_Cahill's_model_in_W/(m_K)": 1.33, "lattice_thermal_conductivity_at_300_K_by_Slack's_formula_in_W/(m_K)": null}, "structure": {"cell": {"a": 4.971, "c": 2.936}, "sites": [["Lu", "1a", 0, 0, 0], ["Co", "3g", 0.5, 0, 0.5], ["B", "2c", "1/3", "2/3", 0]], "relaxed_in": "r²SCAN", "starting_structure": "a measured one from the Crystallography Open Database"}, "notes_on_the_results": {"notes": ["Sound, from the elastic constants by VASP's r²SCAN: in a polycrystal 6.46 km/s lengthwise and 3.82 in shear, from a bulk modulus of 219 GPa, a shear modulus of 144 GPa and a density of 9.87 g/cm³. Its acoustic impedance is 63.7 MRayl.", "The three waves' speeds in km/s are 6.46, 3.97 and 3.94 along a; 6.07, 3.94 and 3.94 along c. Over all directions they range from 3.50 to 6.56.", "Debye temperature: 576 K, from a mean speed of 4.23 km/s, which is over the single crystal's directions and weights the slowest waves most.", "Cahill's model gives 1.33 W/(m K) at 300 K for the conductivity that its lattice would have as a glass, which is roughly the least that it could have.", "In r²SCAN it is a metal, whose electrons carry and scatter heat, so Slack's estimate is left out."], "on_the_method": {"caveats": ["Its ground state is ferrimagnetic by opposed spins, unequal in size or number, on sites that are all alike in the starting structure."]}}, "run_times": {"this_calculation": ["The learned potential PET-OMat, finite-difference Hessian to precondition DFT's relaxation, 7 runs (6 atoms): 7 to 12 s each on 4 vCPUs (Intel Xeon), summing to 62 s.", "VASP, r²SCAN relaxation in a fixed cell for the elastic constants, 7 runs (6 atoms, 4,508 k-points, spin-polarised): from 22 min (2 steps) to 2.2 h (3 steps) on 32 vCPUs, summing to 11 h.", "Together these used 359 vCPU-hours."]}}